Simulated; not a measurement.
{"formula": "Cu3Sn", "space_group": "Fm-3m", "property": "relaxed structure and formation energy", "method": {"name": "r²SCAN", "program": "dft", "known_error": "On alloys and other crystals with few anions or none in our tests, it missed measured formation enthalpies by 0.05 eV per atom and volumes by 1.5% on average. Its competing phases and elements may have used one too. Put on one zero, their energies agreed within 0.13 meV per atom in nine of ten, but about one magnetic run in fifty ended in another state."}, "notes": ["A learned potential took the relaxation's first steps, and DFT finished it. No distortion of lower symmetry was looked for, except any that an order of spins or orbitals brings, so the crystal may be unstable against one.", "The values with spin–orbit coupling rest on a further run, with no atom moved. All the others leave it out.", "The hull is built from a list of measured and predicted phases of these elements, in the same method. Most of those were relaxed by a learned potential and then loosely by DFT, which in a few left the potential's cell as it was.", "In our tests the cohesive energies of 22 transition metals missed by 0.4 eV per atom on average, and a compound carries its elements' errors in proportion.", "The states at the Fermi level are averaged over about 0.1 eV.", "A label such as Cu1 counts that element's sites, in the structure's order.", "The formation energy is relative to fcc Cu and grey Sn.", "r²SCAN puts grey tin, the reference for Sn, about 0.1 eV per atom too far below white tin, the metal (against the real difference in Mehl et al., arXiv:2010.07168). So a metal's formation energy can be about 0.1 eV too high for each Sn atom, as our fit to measured intermetallics also finds, with a wide scatter. That changes its energy above the hull only where elemental Sn is a competing phase."], "caution": "Some of these results are doubtful; see the notes after them.", "values": {"formation_energy_eV_per_atom": 0.089, "energy_above_hull_meV_per_atom": 89, "cohesive_energy_eV_per_atom": 3.65, "band_gap_eV": 0.0, "states_at_fermi_level_per_eV_per_atom": 0.2, "unenhanced_sommerfeld_coefficient_mJ_per_K2_per_mol_of_atoms": 0.48, "density_g_per_cm3": 9.13, "volume_Å3_per_atom": 14.06, "magnetic_order": "none", "formation_energy_with_spin_orbit_eV_per_atom": 0.091, "band_gap_with_spin_orbit_eV": 0.0, "states_at_fermi_level_with_spin_orbit_per_eV_per_atom": 0.21, "dimensions_of_bonding": 3, "is_polar": false, "nearest_neighbours_Å": {"Cu–Cu": 2.63, "Cu–Sn": 2.63}, "neighbours": {"Cu1": "8 Cu at 2.63 Å and 6 Sn at 3.04 Å", "Cu2": "4 Sn at 2.63 Å and 10 Cu (4 at 2.63 and 6 at 3.04 Å)", "Sn": "14 Cu (8 at 2.63 and 6 at 3.04 Å)"}, "lowest_mixture_of_other_formulas": [{"formula": "Cu", "share_of_atoms": 0.75}, {"formula": "Sn", "share_of_atoms": 0.25}], "energy_above_that_mixture_meV_per_atom": 89}, "measured": ["Measured on Cu3Sn (phase not stated): band gap 0 eV (a metal, no gap).", "Measured on Cu3Sn (Cmcm): band gap 0 eV (metallic, no gap).", "Measured on Cu3Sn (phase not stated): density 8.9 g/cm³ (298 K).", "Measured on Cu3Sn (ε): formation enthalpy -30 kJ/mol.", "Measured on Cu3Sn (phase not stated): formation enthalpy -30.1 kJ/mol.", "Measured on Cu3Sn (ε): formation enthalpy -31 kJ/mol (298 K).", "Measured on Cu3Sn (Cmcm): volume 14.29 Å³/atom (293 K, diffraction).", "Measured on Cu3Sn (Cmcm): volume 14.28 Å³/atom (293 K, diffraction)."], "structure": {"cell": {"a": 6.082}, "sites": [["Cu", "4a", 0, 0, 0], ["Cu", "8c", 0.25, 0.25, 0.25], ["Sn", "4b", 0.5, 0.5, 0.5]], "relaxed_in": "r²SCAN", "before_relaxation": {"source": "a calculated one from the Materials Project", "space_group": "Fm-3m", "cell": {"a": 6.166}, "sites": [["Cu", "4a", 0, 0, 0], ["Cu", "8c", 0.25, 0.25, 0.25], ["Sn", "4b", 0.5, 0.5, 0.5]]}}, "notes_on_the_results": {"notes": ["In a separate calculation of its elastic constants at 0 K, a strain lowered the structure's energy, so it came out mechanically unstable. These values are for it undistorted.", "Another structure of this formula, one from the Materials Project in space group P6_3/mmc, lies 62 meV per atom below the crystal. That structure has a formation energy of 0.026 eV per atom and 14.0 Å³ per atom, and is listed with 8 atoms in its primitive cell. On its own mesh of k-points, that structure's gap is zero in r²SCAN. The Materials Project or the COD lists a sample in that space group.", "No lower state came from starting with parallel spins."]}, "run_times": {"relaxation_and_ground_state": ["r²SCAN single point, 4 runs (4 atoms): from 4 s (8×8×8 k-mesh, spin-polarised, light settings) to 5 s (6×6×6 k-mesh, spin-polarised) on 4 vCPUs (AMD EPYC), summing to 17 s.", "r²SCAN relaxation, 2 runs (4 atoms, 5 steps): 5 s (9×9×9 k-mesh) and 15 s (16×16×16 k-mesh) on 4 vCPUs (AMD EPYC).", "r²SCAN single point with band energies (4 atoms, 9×9×9 k-mesh, bands at 132 k-points): 5 s on 4 vCPUs (AMD EPYC).", "r²SCAN single point with density of states (4 atoms, 14×14×14 k-mesh): 9 s on 4 vCPUs (AMD EPYC).", "r²SCAN+SOC single point with density of states (4 atoms, 14×14×14 k-mesh): 8 s on 16 vCPUs (AMD EPYC).", "Together these used 5.5 vCPU-minutes."]}}